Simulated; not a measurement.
{"formula": "Na2TeO4", "space_group": "Pbcn", "property": "Seebeck coefficient against doping and temperature", "of": {"carriers": "electrons"}, "method": {"name": "Boltzmann equation at a constant relaxation time, on HSE06's bands with spin–orbit coupling, as our own script fitted them to its levels and r²SCAN's", "program": "The DFT code and BoltzTraP2 26.3.1", "known_error": "In our only tests with gaps over 1 eV in r²SCAN, on three oxides and TiCoSb, whose gaps reach 2.2 eV, it fell short of all 14 measured coefficients, typically by a third. Our checks add no k-points between the lines that a note describes, so a value can occasionally be off by several times what they show, above all where many bands cross near an edge, as in a supercell."}, "notes": ["Each mass is that of one parabolic band with as many electrons and the same conductivity or Seebeck coefficient.", "The values without an axis are for grains of all orientations side by side.", "While one sign of carrier conducts, the coefficient depends on how the relaxation time changes with energy, and not on its length. The second set of values has scattering in proportion to the density of states, which in doped crystals missed measurements by more, nearly always falling short, and sometimes had the wrong sign.", "The highest power factor is sought among the dopings of 10¹⁷ to 10²¹ per cm³ that give the coefficient the carriers' own sign, and leave the Fermi level within 0.5 eV of the gap.", "Doping only moves the Fermi level in the static crystal's bands, which is crude at 10²¹ per cm³. Phonon drag and polarons are left out, and whether the crystal can be so doped or so heated isn't calculated.", "The remaining notes are on the crystal's structure and ground state.", "The gap in r²SCAN is typically 20 to 30% too narrow, by our tests."], "caution": "Some of these results are doubtful; see the notes after them.", "structure": {"cell": {"a": 5.736, "b": 12.151, "c": 5.214}, "sites": [["Na", "4c", 0, 0.1415, 0.25], ["Na", "4c", 0, 0.7247, 0.25], ["Te", "4c", 0, 0.4282, 0.25], ["O", "8d", 0.1791, 0.4494, 0.5716], ["O", "8d", 0.2024, 0.3256, 0.1119]], "relaxed_in": "r²SCAN", "starting_structure": "a measured one from the Crystallography Open Database"}, "values": {"net_doping_per_cm3": [1e+18, 1e+19, 1e+20, 1e+21], "seebeck_coefficient_microvolt_per_K": {"300 K": [-408, -217, -72, null], "600 K": [-500, -304, -130, null], "900 K": [-555, -358, -174, null]}, "seebeck_coefficient_with_scattering_by_density_of_states_microvolt_per_K": {"300 K": [-361, -173, -44, null], "600 K": [-448, -254, -87, null], "900 K": [-499, -303, -122, null]}, "seebeck_coefficient_by_axis_microvolt_per_K": {"a": {"300 K": [-407, -216, -71, null], "600 K": [-498, -302, -127, null], "900 K": [-551, -354, -169, null]}, "b": {"300 K": [-407, -216, -71, null], "600 K": [-500, -304, -130, null], "900 K": [-555, -358, -174, null]}, "c": {"300 K": [-408, -217, -72, null], "600 K": [-501, -305, -131, null], "900 K": [-557, -360, -176, null]}}, "conductivity_over_relaxation_time_1e18_per_ohm_m_s": {"300 K": [0.054, 0.54, 5.0, null], "600 K": [0.051, 0.51, 4.9, null], "900 K": [0.049, 0.48, 4.6, null]}, "conductivity_over_relaxation_time_by_axis_1e18_per_ohm_m_s": {"a": {"300 K": [0.039, 0.39, 3.6, null], "600 K": [0.037, 0.37, 3.5, null], "900 K": [0.035, 0.34, 3.3, null]}, "b": {"300 K": [0.058, 0.57, 5.4, null], "600 K": [0.055, 0.54, 5.2, null], "900 K": [0.052, 0.52, 4.9, null]}, "c": {"300 K": [0.066, 0.65, 6.1, null], "600 K": [0.063, 0.62, 5.9, null], "900 K": [0.06, 0.59, 5.7, null]}}, "fermi_level_above_the_conduction_band_bottom_eV": {"300 K": [-0.06, 0.01, 0.14, null], "600 K": [-0.17, -0.05, 0.12, null], "900 K": [-0.31, -0.12, 0.09, null]}, "conductivity_mass_in_electron_masses": {"300 K": [0.52, 0.52, 0.56, null], "600 K": [0.55, 0.55, 0.58, null], "900 K": [0.58, 0.58, 0.61, null]}, "seebeck_mass_in_electron_masses": {"300 K": [0.51, 0.51, 0.53, null], "600 K": [0.52, 0.53, 0.54, null], "900 K": [0.54, 0.54, 0.55, null]}, "highest_power_factor_over_relaxation_time_1e10_W_per_m_K2_s": {"300 K": 3.0, "600 K": 8.2, "900 K": 14}, "doping_at_that_power_factor_per_cm3": {"300 K": 4e+19, "600 K": 9e+19, "900 K": 2e+20}, "seebeck_coefficient_at_that_power_factor_microvolt_per_K": {"300 K": -127, "600 K": -135, "900 K": -140}, "gap_of_these_bands_eV": 3.9}, "ground_state": {"method": "r²SCAN", "program": "dft", "energy_above_hull_meV_per_atom": 0, "magnetic_order": "none"}, "notes_on_the_results": {"notes": ["The bands are r²SCAN's, corrected by a fit to HSE06's own levels at 36 k-points. Near the edges the fit misses a point that is left out of it by about 2 meV, on average.", "The bands have a gap of 3.90 eV, against a gap of 2.79 eV in r²SCAN with spin–orbit coupling.", "The sums count the calculated bands' states within 1.2 eV of the band edges, with BoltzTraP2's limit on the Fermi function's argument (fd._FD_XMAX) set to 60. For the second set, our script finds the mean squared velocity at each energy in bins of 0.005 meV, on up to eight randomly shifted k-meshes.", "BoltzTraP2 interpolated the bands from 217 k-points that symmetry leaves distinct, and misses further points near the edges by about 1 meV. The crystal's lattice planes lie up to 12.2 Å apart, so each k-point near a band edge was put on a line of 12 across the zone, at right angles to those planes. As a check, the sums were repeated with lines of half as many, and with a Fourier series that is smoother from one line to the next, each time with other random shifts. That changes the given tables of Seebeck coefficients and conductivities by 2% or less, with a coefficient's size taken as at least 86 μV/K and at most 500.", "A null Seebeck coefficient at one doping is where the Fermi level would lie over 0.5 eV beyond the gap, which wasn't calculated."]}, "run_times": {"this_property": ["r²SCAN+SOC single point with band energies, 5 runs (28 atoms, 24 k-points): from 11 s (bands at 4 k-points) to 26 s (bands at 52 k-points) on 16 vCPUs (AMD EPYC), summing to 87 s.", "Gaussian-process model of a hybrid's correction to the bands, 3 runs: 2 s each on 4 vCPUs (AMD EPYC), summing to 6 s.", "HSE06+SOC single point with band energies, 5 runs (28 atoms, 12 k-points, bands at 6 k-points, light settings): 1.9 to 3.1 min each on 32 vCPUs (Intel Xeon), summing to 13 min.", "r²SCAN+SOC single point with band energies, 3 runs (28 atoms, 24 k-points): from 83 s to 1.7 min (both of those: bands at 50 k-points) on 16 vCPUs (Intel Xeon), summing to 4.7 min.", "BoltzTraP2, band interpolation and Boltzmann transport, 3 runs (28 atoms, 18 bands): from 32 s (217 irreducible k-points) to 36 s (148 irreducible k-points) on 4 vCPUs (AMD EPYC), summing to 1.7 min.", "Together these used 8.7 vCPU-hours."]}}